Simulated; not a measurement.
{"formula": "Zn2V2O7", "space_group": "C2/c", "property": "electric field gradients and quadrupole couplings", "method": {"name": "r²SCAN", "program": "dft", "known_error": "In our tests on 74 crystals, 83 quadrupole couplings of various elements lay typically 10% from the measured ones, and within 25% four times in five, though small ones can be far off."}, "notes": ["The gradients are for atoms at rest. Vzz is the tensor's principal value of largest size. A coupling is the size of eQVzz/h, for the isotope's tabulated quadrupole moment Q (Stone, IAEA, INDC(NDS)-0833, 2021). A site's number counts its element's sites in the structure's order.", "The remaining notes are on the crystal's structure and ground state.", "In our tests on thirteen oxides of pentavalent V, the gap in r²SCAN was from 13% narrower than the measured one to 30% wider, and more often wider."], "caution": "Some of these results are doubtful; see the notes after them.", "values": {"sites": {"Zn": {"Vzz_1e21_V_per_m2": 2.95, "asymmetry": 0.99, "isotope": "67Zn", "quadrupole_coupling_size_MHz": 8.71, "highest_NQR_line_MHz": 2.31}, "V": {"Vzz_1e21_V_per_m2": 3.19, "asymmetry": 0.47, "Vzz_axis": "towards a neighbouring O", "isotope": "51V", "quadrupole_coupling_size_MHz": 4.01, "highest_NQR_line_MHz": 0.839}, "O1": {"Vzz_1e21_V_per_m2": 4.17, "asymmetry": 0.21, "isotope": "17O", "quadrupole_coupling_size_MHz": 2.58, "highest_NQR_line_MHz": 0.768}, "O2": {"Vzz_1e21_V_per_m2": -5.08, "asymmetry": 0.19, "isotope": "17O", "quadrupole_coupling_size_MHz": 3.15, "highest_NQR_line_MHz": 0.937}, "O3": {"Vzz_1e21_V_per_m2": -3.17, "asymmetry": 0.98, "isotope": "17O", "quadrupole_coupling_size_MHz": 1.97, "highest_NQR_line_MHz": 0.521}, "O4": {"Vzz_1e21_V_per_m2": 4.08, "asymmetry": 0.64, "isotope": "17O", "quadrupole_coupling_size_MHz": 2.53, "highest_NQR_line_MHz": 0.709}}}, "structure": {"cell": {"a": 7.466, "b": 8.264, "c": 10.099, "beta": 111.62}, "sites": [["Zn", "8f", 0.1774, 0.0744, 0.4792], ["V", "8f", 0.2439, 0.2546, 0.7937], ["O", "4e", 0, 0.6887, 0.25], ["O", "8f", 0.1108, 0.0962, 0.1048], ["O", "8f", 0.2151, 0.2704, 0.3617], ["O", "8f", 0.2162, 0.4167, 0.1143]], "relaxed_in": "r²SCAN", "starting_structure": "a calculated one from the Materials Project"}, "ground_state": {"method": "r²SCAN", "program": "dft", "energy_above_hull_meV_per_atom": 0, "magnetic_order": "none"}, "notes_on_the_results": {"notes": ["By Löwdin's projections, V's d orbitals hold 3.23 electrons, and dxy + dx²−y² − (dxz + dyz)/2 − dz² is +0.13, with z along the axis of Vzz. These counts move charge from anions to cations, so they compare only between sites with like neighbours, and to about 0.03 electron. A positive imbalance makes Vzz more positive, but uneven p orbitals, which aren't counted, often outweigh it.", "Where the asymmetry is near 1, Vzz's sign and axis say little."]}, "run_times": {"this_property": ["r²SCAN single point with electric field gradients (22 atoms, 144 k-points): 9 s on 16 vCPUs (AMD EPYC).", "r²SCAN single point (22 atoms, 144 k-points): 15 s on 16 vCPUs (AMD EPYC).", "Together these used 6.4 vCPU-minutes."]}}